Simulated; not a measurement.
{"formula": "Hf4Mn", "space_group": "I4/m", "property": "optical response and colour of a metal", "method": {"name": "r²SCAN", "program": "dft", "known_error": "In our tests on 21 metals, its reflectance near 633 nm missed the measured one by 4 percentage points in the median, but by 19 to 28 in copper, TiN and AuAl₂, and in an earlier test by 38 in VN."}, "notes": ["The spectrum is that of independent particles, without local fields or spin–orbit coupling. The free electrons' damping isn't calculated, but taken as 0.1 eV. The transitions between bands are smeared by 0.1 eV, and their lifetimes, which would smooth peaks and dips, are left out.", "A reflectance is a flat surface's at normal incidence, and the colour is that of its mirror reflection in daylight. They and ε are means over polarisations. The film is free-standing and has that mean ε, and the sunlight is AM1.5G. The sphere is far smaller than the wavelength, and a value for a range is a mean over photon energy. The dip is the lowest clear local minimum from 390 to 750 nm, and its place is only rough.", "The lowest plasmon is taken as the first energy at which ε₁ rises through zero with an ε₂ under 2, or under 5 if that zero is sharp. The strongest peak of energy loss can lie far higher. Over 8 eV ε₁ often grazes zero, so the plasmon can be many eV wide, and another zero could have counted. Its energy hasn't been tested against measurement."], "values": {"unscreened_plasma_energy_of_free_electrons_eV": 3.27, "least_unscreened_plasma_energy_over_polarisations_eV": 2.76, "polarisation_of_plasmon_and_onset": "along c", "lowest_plasmon_eV": 17.58, "interband_onset_eV": null, "reflectance_percent": {"450 nm": 52, "550 nm": 51, "633 nm": 50, "650 nm": 50}, "permittivity_at_633_nm": {"ε1": 5.6, "ε2": 20}, "dip_in_reflectance": {"wavelength_nm": 580, "reflectance_percent": 50}, "interband_ε2": {"0.5 eV": 65, "0.75 eV": 47, "1 eV": 39, "1.25 eV": 23, "1.5 eV": 26, "2 eV": 20, "3 eV": 20, "5 eV": 8.9}, "colour_CIELAB": {"L*": 77, "a*": 0, "b*": -1, "C*": 1}, "sunlight_absorbed_by_an_opaque_piece_percent": 44, "daylight_through_a_10_nm_film_percent": 21, "width_of_hyperbolic_range_eV": 0.0, "absorption_of_a_small_sphere_in_water_um2_per_um3": {"400 to 700 nm": 11, "700 to 1350 nm": 5.4}, "mean_interband_ε2_from_800_to_2500_nm": 38}, "structure": {"cell": {"a": 7.801, "c": 3.231}, "sites": [["Hf", "8h", 0.233, 0.4162, 0], ["Mn", "2a", 0, 0, 0]], "relaxed_in": "r²SCAN", "starting_structure": "a guess, made by putting other elements into a known structure and scaling its cell"}, "ground_state": {"method": "r²SCAN", "program": "dft", "energy_above_hull_meV_per_atom": 82, "magnetic_order": "none"}, "notes_on_the_results": {"notes": ["The free electrons' plasma energy is 3.27 eV (2.8 across c and 4.1 along c). The plasmon is given for light polarised along c, where the crystal conducts best. That polarisation's ε₁ first rises through zero at 1.13 eV, but with an ε₂ of 20 that is too damped to count as a plasmon. The lowest zero that is sharp, or has little loss, is the plasmon at 17.58 eV.", "For light polarised along c, the ε₂ of the transitions between bands is already over 1 at 0.3 eV, the lowest energy that is looked at, so no onset is given. A clear window, in which it stays under 1 just above the plasmon, is looked for only where the plasmon lies under 5 eV.", "At 633 nm, depending on the polarisation, it reflects 52% across c and 46% along c, a contrast of 6 points.", "The absorption of a small sphere of it in water has no strong, clear peak between 0.5 and 5 eV, but rises to 60 μm² per μm³ by 5 eV. The sphere's plasmon needs ε₁ near −3.5 and a small ε₂.", "From 0.34 eV to 1.03 eV, ε₁ is negative for one polarisation and positive for another, and that is the widest of several such stretches. But to count as hyperbolic it has to be larger in size than ε₂ in both, and no such range is 0.05 eV wide. Within that stretch it comes nearest at 0.56 eV, where ε is 13 + 68i across c and −38 + 67i along c."]}, "run_times": {"this_property": ["r²SCAN single point with independent-particle optics (5 atoms, 648 k-points, 115 bands, k·p interpolation between the k-points): 75 s on 4 vCPUs (AMD EPYC)."]}}